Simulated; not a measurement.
{"reaction": "[ZrCl₃(H₂O)₄]⁺ + Cl⁻ ⇌ [ZrCl₄(H₂O)₂] + 2 H₂O", "what": "Binding of Cl⁻, to give Zr(IV) with 4 × chloride, at a net charge of 0", "ligand": {"name": "chloride", "as_a_neutral_molecule": "HCl", "SMILES_without_its_movable_protons,_and_with_its_donors_numbered": "[Cl-:1]"}, "about": "An equilibrium in water at 25 °C and infinite dilution, of the sort that decides what wet etches, cleans and polishes dissolve and keep in solution. A complex here has one central atom, and is given in its lowest form found, with whatever number of bound waters that has. Ions and ligands are crossed to fill series, so many of these species would really precipitate, polymerise or react further, or form too slowly to be seen, and none of that is considered.", "series": ["Binding of Cl⁻, to give M(IV) with 4 × chloride, at a net charge of 0", "Binding of L, with a charge of −1, to give Zr(IV) with 4 × L, at a net charge of 0", "Binding of Cl⁻, to give Zr(IV) with n × chloride, at a net charge of +4 − n"], "method": {"solvent": "There are two models of the water, both inside a continuum. The fuller one gives each solute 12 explicit outer waters, beyond any that are bound to its centre. The other has no outer waters. The continuum has no hydrogen bonds, and hydrates small or highly charged ions too weakly, so without outer waters a reaction that neutralises charge is often too favourable by many powers of ten.", "structures": "The learned potential OrbMol-v2, with a cheap continuum and corrections from DFT, searched the number of bound waters, the donors, the protons' places, the shape and the conformation. The lowest forms were then relaxed in B3LYP-D4 by PySCF, in C-PCM water with SMD's radii, with def2-SVP on H to F, def2-TZVP on heavier atoms (less the main groups' f functions), and diffuse functions on N, chalcogens and halogens. They were ranked by their free energy in ωB97M-V, the main method, less 8 kJ/mol for each bound water, which is our estimate of its gain from outer waters. The lowest was given outer waters, as were any close second and any likely form with one or two more bound waters, which may last only among outer ones. The lowest of those was then taken, by that method and the potential's vibrations, or by DFT's own where those were in doubt. It's used in every method. The model with no outer waters uses the form from which that cluster was begun, which needn't be its own lowest. Except under its clusters, a species is described below as it is with no outer waters.", "outer_waters": "The learned potential searched about 250 arrangements of the outer waters on that form, and B3LYP-D4 relaxed the whole of the likeliest cluster in which the solute keeps its protons and ligands. Its vibrations are from one-sided differences of DFT's forces, less the potential's estimate of their anharmonic error. A solute X has the chemical potential of X(H₂O)₁₂, less that of (H₂O)₁₂ at a twelfth of the liquid's concentration. One minimum so stands for the liquid's many arrangements. Bound waters may come off as it relaxes, which leaves more than 12 outer ones, and those further ones are subtracted at water's own chemical potential. The solute's conformation isn't searched again among the waters, so it may keep an inner hydrogen bond that they would really open. A free ligand, or an ion with only water's ligands, usually has the mean of two or three independent searches. Any CCSD(T) value with outer waters is ωB97M-V's, plus what CCSD(T) changes in the reaction without them, in which each proton is for this counted as H₃O⁺ less H₂O. There is none if a species has another form among the waters.", "free_energies": "All methods share the terms for nuclear motion: a rigid rotor with B3LYP-D4's unscaled harmonic vibrations, from differences of its forces, with Grimme's free-rotor entropy for modes under about 100 cm⁻¹. Small imaginary wavenumbers, which waters' nearly free turns often give, count as real. The terms include the spin's multiplicity and the symmetry number, which for a complex and its clusters is that of its donors on the nearest ideal polyhedron, halved if it's chiral and its ligand isn't. A linear complex has the whole molecule's, if that is larger. Other forms, conformers and orbital degeneracy aren't counted. Solutes are at 1 mol/L, and water is the pure liquid.", "stand_ins": "So it searched again, with a closed-shell element standing in for the centre, for the outer waters of [ZrCl₃(H₂O)₄]⁺, and for the outer waters of [ZrCl₄(H₂O)₂]. DFT relaxed both results with the real element, and the second was taken if it was clearly lower or a new form.", "energies": "Final energies are single points by PySCF, in the def2-TZVPD basis with density fitting, in SMD's continuum of water at 25 °C, with SMD18's radii for Br and I and at least 2 Å for each metal. Elements past Kr have def2's scalar-relativistic core potentials, and there is no other relativity, no spin–orbit coupling and no counterpoise correction. The second continuum is C-PCM, with 1.2 times the van der Waals radii (1.32 Å for H, and at least 2.4 Å for metals) and no surface tensions. The values in a vacuum are on the same structures. There most ions with two or more negative charges don't bind their last electrons, which only the basis holds in. CCSD(T) is a composite estimate of its basis limit in a vacuum, with ωB97M-V's solvation energy added: Hartree–Fock in quadruple zeta, MP2's correlation extrapolated from triple and quadruple zeta (both by PySCF), and Psi4's DLPNO-CCSD(T) less its local MP2 in triple zeta, with its normal cut-offs, but for a tight one on pairs and looser ones on triples. The bases are jun-cc-pV(n+d)Z for H, B to F and Al to Cl, cc-pwCVnZ for the d block, and aug-cc-pwCVnZ less its highest diffuse shell for the heavier p block, with core potentials from Cu on. The d block's outer cores and the heavier p block's d shells are correlated, and other cores are frozen. On 14 small reactions of ours, the local approximation was 0.014 eV (0.6% of their mean size) from canonical CCSD(T) on average, and at most 0.04 eV (3%), and bound every complex a little too weakly. ", "water": "With outer waters, a water molecule's chemical potential is the step from (H₂O)₁₂ to (H₂O)₁₃, by the means of about 16 searches of each. Without them, it's that of one molecule in the continuum, at 55.34 mol/L.", "properties": "Charges, spins and Wiberg's bond orders are of ωB97M-V's orbitals in SMD, in intrinsic atomic orbitals that are built on the free atoms' Hartree–Fock orbitals. The frontier levels are that calculation's too, where the lowest empty one is often a diffuse state, and the dipole is about the centre of mass.", "tests": "Of 464 species that were searched again with twice the starts, 13 came out over 14 kJ/mol lower with outer waters, which is 2.5 powers of ten in a constant, and 13 as much higher. The largest fall was 25 kJ/mol. Of 925 searches of outer waters on ions that had several, 1 ended over 25 kJ/mol above their middle one, or the lower of two. Such a stray is left out, but wouldn't be noticed in a complex with a ligand, which nearly always has only one. In 189 reactions with no outer waters, ωB97M-V/def2-QZVPPD was 2.9 kJ/mol from the main method on average (4.2% of their free energies' mean size). In 189 reactions with no outer waters, ωB97M-V by Psi4 was 0.9 kJ/mol from the main method on average (1.3% of their free energies' mean size).", "runs": "The runs below include those on rival forms, whose warnings needn't apply to the forms that are used."}, "results": [{"model": "with 12 outer waters", "equation": "[ZrCl₃(H₂O)₄]⁺ + Cl⁻ ⇌ [ZrCl₄(H₂O)₂] + 2 H₂O", "known_error": "Against 553 binding constants that were measured, or follow from measured constants, ωB97M-V's values with 12 outer waters were 2.5 powers of ten off on average (50% of their mean size), with a mean error of +1.8. The other methods' average misses were: PBE0-D3(BJ) 3.3, r²SCAN-D4 2.9, CCSD(T) 2.5 (on 131). Between like-charged cases that differ only in the ion or the ligand, the 2741 changes were off by 67% of their measured mean size, and 92% of the 1754 of a power of ten or more had the right sign. Within one oxidation state, the 2708 changes were off by 67% of their measured mean size, and 92% of the 1736 of a power of ten or more had the right sign. The check of ωB97M-V, whose marks were 2 powers of ten, 50% and 85%, was missed. For the 270 with a ligand that we class, like this one, as binding by one donor, the mean error was +0.3, with a standard deviation of 1.9. For the 47 with this case's charges, the mean error was +0.0, with a standard deviation of 2.1. For the 8 with this ion, the mean error was −1.1, with a standard deviation of 2.5. For the 39 with this ligand, the mean error was −1.0, with a standard deviation of 2.0.", "scatter": "Independent searches of one solute's outer waters scatter by about 6 kJ/mol, which here is a standard deviation of about 1.5 in the value.", "log₁₀ K of binding": {"ωB97M-V": -6.5, "PBE0-D3(BJ)": -2.8, "r²SCAN-D4": -5.0, "CCSD(T)": -3.9}, "agreement": "The 4 methods agree in sign, and span 3.7, or 57% of ωB97M-V's value. They share the structures and the model of the water, whose errors aren't in that spread."}, {"model": "with no outer waters", "equation": "[ZrCl₃(H₂O)₄]⁺ + Cl⁻ ⇌ [ZrCl₄(H₂O)₂] + 2 H₂O", "known_error": "Against 553 binding constants that were measured, or follow from measured constants, ωB97M-V's values with no outer waters were 9.3 powers of ten off on average (185% of their mean size), with a mean error of +9.3. The other methods' average misses were: PBE0-D3(BJ) 10.0, r²SCAN-D4 10.1, LC-ωPBE-D3(BJ) 10.4, CCSD(T) 9.1 (on 188). Between like-charged cases that differ only in the ion or the ligand, the 2741 changes were off by 121% of their measured mean size, and 93% of the 1754 of a power of ten or more had the right sign. Within one oxidation state, the 2708 changes were off by 120% of their measured mean size, and 93% of the 1736 of a power of ten or more had the right sign. The check of ωB97M-V, whose marks were 2 powers of ten, 50% and 85%, was missed. For the 270 with a ligand that we class, like this one, as binding by one donor, the mean error was +6.9, with a standard deviation of 5.1. For the 47 with this case's charges, the mean error was +7.4, with a standard deviation of 4.2. For the 8 with this ion, the mean error was +14.1, with a standard deviation of 4.7. For the 39 with this ligand, the mean error was +8.3, with a standard deviation of 4.2.", "log₁₀ K of binding": {"ωB97M-V": 8.4, "PBE0-D3(BJ)": 10.6, "r²SCAN-D4": 9.6, "LC-ωPBE-D3(BJ)": 9.6, "CCSD(T)": 11.0}, "agreement": "The 5 methods agree in sign, and span 2.6, or 31% of ωB97M-V's value. They share the structures and the model of the water, whose errors aren't in that spread.", "in_another_continuum": {"ωB97M-V in C-PCM": 6.8}}], "free_energy's_parts_kJ_per_mol": {"ωB97M-V energy in a vacuum": -468.7, "ωB97M-V SMD solvation": 462.3, "B3LYP-D4 nuclear motion, with spin and symmetry": -41.3, "total with no outer waters": -47.7, "ωB97M-V change to the model with outer waters": 85.0, "total with 12 outer waters": 37.3}, "species": [{"species": "[ZrCl₃(H₂O)₄]⁺", "spin": "singlet", "coordination_number": 7, "shape": "pentagonal bipyramidal", "opposite_each_other": ["Cl and Cl"], "bonds_to_the_centre": [{"donor": "Cl", "B3LYP-D4_lengths_Å": [2.445, 2.448, 2.476], "ωB97M-V_bond_orders": [0.8, 0.8, 0.8]}, {"donor": "H₂O", "B3LYP-D4_lengths_Å": [2.232, 2.24, 2.276, 2.299], "ωB97M-V_bond_orders": [0.42, 0.41, 0.37, 0.34]}], "ωB97M-V_charges_e": {"Zr": 1.46, "Cl, on average": -0.46, "H₂O, on average": 0.23}, "most_positive_proton": {"on": "O", "ωB97M-V_charge_e": 0.453, "B3LYP-D4_bond_length_Å": 0.973}, "ωB97M-V_levels_eV": {"highest filled": -10.657, "lowest empty": -0.18}, "ωB97M-V_dipole_D": 11.47, "ωB97M-V_SMD_solvation_energy_kJ_per_mol": -386.0, "CCSD_T1_diagnostic": 0.0145, "B3LYP-D4_zero_point_energy_kJ_per_mol": 269.3, "symmetry_number": 2, "searched": {"relaxations by the learned potential": 352, "constitutions ranked by DFT": 18, "forms that DFT began to relax": 9}, "other_forms": [{"form": "[ZrCl₃(H₂O)₅]⁺", "spin": "singlet", "shape": "dodecahedral", "donors": {"Cl": 3, "H₂O": 5}, "free_energy_above_it_with_no_outer_waters_kJ_per_mol": {"ωB97M-V": 7.3, "PBE0-D3(BJ)": 14.7, "r²SCAN-D4": 10.0, "LC-ωPBE-D3(BJ)": 13.7}}, {"form": "[ZrCl₃(H₂O)₃]⁺", "spin": "singlet", "shape": "octahedral", "donors": {"Cl": 3, "H₂O": 3}, "free_energy_above_it_with_no_outer_waters_kJ_per_mol": {"ωB97M-V": 7.0, "PBE0-D3(BJ)": -0.2, "r²SCAN-D4": 4.1, "LC-ωPBE-D3(BJ)": 3.5}}], "forms_compared_with_outer_waters": {"about": "Each is from its own search, and as DFT left it. Their free energies are by ωB97M-V and the learned potential's vibrations, and are unsure by about 10 kJ/mol. ", "forms": [{"form": "[ZrCl₃(H₂O)₄]⁺", "spin": "singlet", "shape": "pentagonal bipyramidal", "donors": {"Cl": 3, "H₂O": 4}, "free_energy_kJ_per_mol": 0}, {"form": "[ZrCl₃(H₂O)₅]⁺", "spin": "singlet", "shape": "square antiprismatic", "donors": {"Cl": 3, "H₂O": 5}, "free_energy_kJ_per_mol": 16}]}, "its_clusters_with_outer_waters": [{"hydrogen_bonds_given_to_the_outer_waters": 8, "hydrogen_bonds_taken_from_them": 2, "ωB97M-V_charge_on_them_e": 0.64, "B3LYP-D4_bonds_to_the_centre_Å": {"Cl": [2.48, 2.518, 2.533], "H₂O": [2.185, 2.192, 2.209, 2.275]}, "ωB97M-V_chemical_potential_less_that_with_no_outer_waters_kJ_per_mol": -50.1}]}, {"species": "Cl⁻", "spin": "singlet", "ωB97M-V_most_negative_donor's_charge_e": -1.0, "ωB97M-V_levels_eV": {"highest filled": -8.9, "lowest empty": 2.17}, "ωB97M-V_dipole_D": 0.0, "ωB97M-V_SMD_solvation_energy_kJ_per_mol": -269.7, "CCSD_T1_diagnostic": 0.0066, "B3LYP-D4_zero_point_energy_kJ_per_mol": 0.0, "symmetry_number": 1, "its_clusters_with_outer_waters": [{"hydrogen_bonds_given_to_the_outer_waters": 0, "hydrogen_bonds_taken_from_them": 4, "ωB97M-V_charge_on_them_e": -0.25, "ωB97M-V_chemical_potential_less_that_with_no_outer_waters_kJ_per_mol": -32.2}, {"hydrogen_bonds_given_to_the_outer_waters": 0, "hydrogen_bonds_taken_from_them": 4, "ωB97M-V_charge_on_them_e": -0.27, "ωB97M-V_chemical_potential_less_that_with_no_outer_waters_kJ_per_mol": -30.5}, {"hydrogen_bonds_given_to_the_outer_waters": 0, "hydrogen_bonds_taken_from_them": 4, "ωB97M-V_charge_on_them_e": -0.26, "ωB97M-V_chemical_potential_less_that_with_no_outer_waters_kJ_per_mol": -31.9}]}, {"species": "[ZrCl₄(H₂O)₂]", "spin": "singlet", "coordination_number": 6, "shape": "octahedral", "opposite_each_other": ["Cl and Cl", "Cl and H₂O", "Cl and H₂O"], "bonds_to_the_centre": [{"donor": "Cl", "B3LYP-D4_lengths_Å": [2.406, 2.412, 2.449, 2.452], "ωB97M-V_bond_orders": [0.92, 0.91, 0.8, 0.79]}, {"donor": "H₂O", "B3LYP-D4_lengths_Å": [2.252, 2.278], "ωB97M-V_bond_orders": [0.36, 0.33]}], "ωB97M-V_charges_e": {"Zr": 1.3, "Cl, on average": -0.43, "H₂O, on average": 0.22}, "most_positive_proton": {"on": "O", "ωB97M-V_charge_e": 0.452, "B3LYP-D4_bond_length_Å": 0.972}, "ωB97M-V_levels_eV": {"highest filled": -10.561, "lowest empty": -0.107}, "ωB97M-V_dipole_D": 13.47, "ωB97M-V_SMD_solvation_energy_kJ_per_mol": -131.8, "CCSD_T1_diagnostic": 0.0155, "B3LYP-D4_zero_point_energy_kJ_per_mol": 139.0, "symmetry_number": 2, "searched": {"relaxations by the learned potential": 352, "constitutions ranked by DFT": 19, "forms that DFT began to relax": 8}, "B3LYP-D4_harmonic_wavenumbers_cm⁻¹": "64 72 89 116 126 128 131 144 154 164 185 222 271 296 309 319 340 353 377 556 600 1570 1587 3724 3729 3798 3809", "B3LYP-D4_atoms_Å": "Zr 0.000 0.000 0.000; Cl -1.357 -1.830 -0.790; Cl 1.731 -0.154 -1.664; Cl 1.095 -1.359 1.723; Cl -1.361 1.707 -1.110; O -1.345 0.522 1.729; O 1.210 1.749 0.815; H -1.209 0.254 2.654; H 0.856 2.242 1.576; H 2.176 1.726 0.924; H -2.046 1.195 1.718", "forms_compared_with_outer_waters": {"about": "Each is from its own search, and as DFT left it. Their free energies are by ωB97M-V and the learned potential's vibrations, and are unsure by about 10 kJ/mol. ", "forms": [{"form": "[ZrCl₄(H₂O)₂]", "spin": "singlet", "shape": "octahedral", "donors": {"Cl": 4, "H₂O": 2}, "free_energy_kJ_per_mol": 0}, {"form": "[ZrCl₄(H₂O)₃]", "spin": "singlet", "shape": "pentagonal bipyramidal", "donors": {"Cl": 4, "H₂O": 3}, "free_energy_kJ_per_mol": 5}]}, "its_clusters_with_outer_waters": [{"hydrogen_bonds_given_to_the_outer_waters": 4, "hydrogen_bonds_taken_from_them": 3, "ωB97M-V_charge_on_them_e": 0.29, "B3LYP-D4_bonds_to_the_centre_Å": {"Cl": [2.434, 2.436, 2.488, 2.535], "H₂O": [2.147, 2.177]}, "ωB97M-V_chemical_potential_less_that_with_no_outer_waters_kJ_per_mol": -14.7}], "the_first_cluster's_B3LYP-D4_atoms_Å": "Zr 0.000 0.000 0.000; Cl -1.018 0.429 -2.169; Cl 1.581 -1.764 -0.569; Cl -1.775 -1.753 0.451; Cl 1.716 1.759 -0.390; O -1.297 1.453 0.904; O 0.671 -0.179 2.064; H -1.278 1.591 1.889; H 0.213 0.378 2.758; H 1.053 -0.990 2.510; H -2.153 1.871 0.503; O -2.221 4.457 -1.527; H -1.404 4.548 -0.976; H -2.653 5.324 -1.486; O -2.630 -0.408 4.449; H -3.246 -0.304 3.690; H -2.132 -1.235 4.238; O -0.877 1.362 3.529; H -1.535 0.762 3.989; H -0.616 2.053 4.155; O -4.048 -0.031 2.037; H -3.347 -0.453 1.503; H -3.940 0.918 1.859; O -4.500 0.603 -1.678; H -3.798 -0.049 -1.827; H -5.134 0.171 -1.048; O 0.026 4.544 0.056; H 0.493 3.693 -0.054; H -0.252 4.548 0.985; O 1.547 -2.324 3.322; H 2.162 -2.152 4.054; H 1.982 -2.995 2.771; O -3.381 2.486 -0.102; H -3.044 3.231 -0.668; H -3.792 1.819 -0.717; O -7.538 1.997 0.715; H -8.195 1.951 1.425; H -6.775 2.498 1.101; O -6.198 -0.377 0.227; H -5.519 -0.349 0.935; H -6.751 0.423 0.399; O -1.260 -2.676 3.590; H -1.450 -2.528 2.646; H -0.284 -2.602 3.638; O -5.320 3.320 1.646; H -5.048 3.012 2.524; H -4.595 3.033 1.037"}], "run_times": ["a search by a learned potential (OrbMol-v2, with a cheap continuum), with single points by B3LYP-D4 in C-PCM water in PySCF, 3 runs (3 to 22 atoms): 18 to 243 s each on 8 vCPUs (AMD EPYC, Intel Xeon).", "relaxation of the likeliest forms by B3LYP-D4 in C-PCM water, in PySCF, 2 runs (17 to 22 atoms): 670 to 834 s each on 8 vCPUs (AMD EPYC).", "a search by a learned potential (OrbMol-v2, with a cheap continuum), with single points and forces by B3LYP-D4 in C-PCM water in PySCF, 2 runs (20 to 22 atoms): 254 to 273 s each on 8 vCPUs (Intel Xeon).", "relaxation of the likeliest forms by B3LYP-D4 in C-PCM water, in PySCF (3 atoms): 17 s on 4 vCPUs (AMD EPYC).", "vibrations by B3LYP-D4 in C-PCM water, in PySCF (3 atoms): 5 s on 4 vCPUs (AMD EPYC).", "def2-TZVPD single points in PySCF, in four functionals in SMD water, and in ωB97M-V also in C-PCM and a vacuum, 10 runs (1 to 19 atoms): 9 to 641 s each on 4 vCPUs (AMD EPYC, Intel Xeon).", "vibrations by B3LYP-D4 in C-PCM water, in PySCF, 4 runs (11 to 19 atoms): 109 to 437 s each on 16 vCPUs (AMD EPYC).", "a search of outer waters by a learned potential (OrbMol-v2, with a cheap continuum), 7 runs (37 to 55 atoms): 419 to 1,142 s each on 32 vCPUs (AMD EPYC).", "relaxation with outer waters by B3LYP-D4 in C-PCM water, in PySCF, 11 runs (37 to 55 atoms): 310 to 1,669 s each on 16 vCPUs (AMD EPYC, Intel Xeon).", "a search of outer waters by a learned potential (OrbMol-v2, with a cheap continuum), with a closed-shell stand-in for the centre, 4 runs (47 to 55 atoms): 690 to 1,336 s each on 32 vCPUs (AMD EPYC, Intel Xeon).", "def2-TZVPD single points in PySCF, in three functionals in SMD water (55 atoms): 805 s on 32 vCPUs (AMD EPYC).", "def2-TZVPD single points in PySCF, in three functionals in SMD water, 3 runs (47 to 52 atoms): 1,053 to 1,419 s each on 16 vCPUs (AMD EPYC, Intel Xeon).", "vibrations with outer waters by B3LYP-D4 in C-PCM water, in PySCF, 7 runs (37 to 52 atoms): 642 to 2,108 s each on 32 vCPUs (AMD EPYC, Intel Xeon).", "single point by B3LYP-D4 in C-PCM water, in PySCF (1 atoms): 11 s on 4 vCPUs (AMD EPYC).", "def2-TZVPD single points in PySCF, in three functionals in SMD water, 3 runs (37 atoms): 535 to 639 s each on 8 vCPUs (AMD EPYC, Intel Xeon).", "a search for forms with more bound waters by a learned potential (OrbMol-v2, with a cheap continuum), with single points by B3LYP-D4 in C-PCM water in PySCF (17 atoms): 67 s on 8 vCPUs (AMD EPYC)."]}